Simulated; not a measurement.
{"material": "amorphous Si₉₅Sr₅ oxynitride with 93% N", "nominal_atomic_percent": {"N": 53.1, "O": 4.0, "Si": 40.75, "Sr": 2.14}, "how_its_cells_were_made": "The learned potential PET-MAD-S 1.6 cooled 6 melts of about 98 atoms (starting temperature 3500 to 4300 K) at 78 to 95 K/ps, with its pressure corrected to DFT's, to 45% of their starting temperature, and then to 300 K in a few ps. VASP, in r²SCAN+rVV10 without spin, then relaxed each glass's atoms and volume at 0 K. Springs kept the hot anions from pairing. So fast a quench leaves more disorder than a real glass has, and the composition may really crystallise or unmix.", "cell": "Number 5 of 6. One cell's values scatter about the glass's.", "atoms_in_the_cell": {"N": 52, "O": 4, "Si": 40, "Sr": 2}, "structure": {"method": "A learned potential's quench, last relaxed in r²SCAN+rVV10 by our DFT code.", "cubic_cell_side_angstrom": 10.376, "positions_angstrom": {"N": [[3.79, 8.02, 1.15], [3.26, 1.57, 4.57], [2.15, 8.6, 6.44], [9.66, 7.51, 6.64], [4.13, 0.33, 7.15], [8.18, 2.14, 6.83], [0.04, 0.96, 0.09], [8.32, 7.1, 8.64], [5.26, 9.8, 4.63], [3.27, 6.35, 3.31], [3.62, 0.43, 1.99], [7.16, 6.1, 6.22], [7.6, 8.4, 4.91], [0.58, 6.96, 2.38], [3.44, 8.16, 8.5], [6.81, 4.34, 2.31], [6.17, 3.57, 10.15], [2.24, 5.35, 0.83], [0.21, 2.21, 7.77], [5.88, 6.13, 8.78], [1.62, 3.36, 9.58], [4.36, 6.62, 6.16], [5.64, 2.05, 5.6], [0.91, 6.14, 4.75], [10.08, 1.6, 3.14], [6.67, 10.03, 7.15], [0.15, 8.36, 9.45], [9.85, 4.27, 2.78], [8.29, 2.4, 1.19], [4.88, 4.41, 4.75], [1.32, 0.65, 5.9], [3.84, 2.72, 0.47], [1.95, 5.55, 7.29], [2.05, 2.92, 2.37], [9.63, 4.78, 6.9], [8.74, 10.07, 2.15], [8.81, 6.54, 4.12], [7.86, 0.51, 4.76], [10.19, 9.32, 4.6], [1.6, 0.22, 8.64], [7.61, 3.16, 4.18], [5.02, 2.64, 2.65], [4.87, 5.37, 1.3], [4.48, 10.34, 9.73], [5.6, 4.18, 7.34], [1.04, 3.43, 5.07], [3.1, 3.05, 6.88], [7.36, 6.78, 0.95], [6.98, 1.16, 9.1], [2.29, 8.85, 3.64], [5.94, 6.62, 3.57], [9.34, 10.07, 7.68]], "O": [[8.63, 3.46, 9.1], [1.63, 9.49, 0.99], [3.78, 4.65, 9.07], [6.01, 8.45, 9.82]], "Si": [[1.76, 7.11, 3.56], [4.54, 0.69, 5.42], [0.82, 5.02, 6.0], [2.93, 7.11, 7.09], [5.52, 0.32, 8.27], [8.63, 6.22, 7.12], [0.37, 0.58, 7.3], [9.22, 0.14, 3.73], [9.49, 8.35, 8.16], [2.1, 2.22, 5.69], [6.73, 9.71, 5.41], [4.36, 8.53, 9.92], [1.48, 9.47, 5.05], [2.55, 4.13, 8.19], [2.87, 9.64, 7.69], [9.23, 3.24, 7.57], [9.41, 1.1, 1.52], [4.71, 3.4, 6.17], [2.82, 9.25, 2.05], [9.28, 8.0, 5.05], [7.53, 2.59, 9.99], [5.98, 3.55, 3.74], [2.38, 3.71, 0.78], [10.14, 5.89, 3.38], [7.24, 6.77, 4.65], [4.49, 6.07, 4.44], [3.44, 1.95, 2.92], [7.93, 0.65, 7.72], [6.96, 7.07, 9.72], [5.39, 4.51, 8.99], [0.61, 3.06, 3.38], [3.44, 6.24, 1.56], [3.98, 1.08, 0.48], [0.76, 9.76, 10.06], [6.35, 5.94, 1.96], [7.39, 2.0, 5.36], [5.27, 3.66, 1.25], [5.72, 5.9, 7.06], [8.3, 3.47, 2.6], [0.89, 1.89, 9.3]], "Sr": [[6.46, 9.15, 2.31], [10.27, 6.17, 0.2]]}}, "density": {"method": "The volume that VASP's r²SCAN+rVV10 gave after the learned potential's quench.", "known_error": "It was 4% from the measured density (root mean square) in 45 oxide glasses and dense films.", "g_per_cm3": 3.11}, "thermal_conductivity": {"method": "Calculated by the harmonic theory of Allen and Feldman, in r²SCAN+rVV10 without spin, by our plane-wave PAW DFT code. That relaxed the cell's atoms again at its volume, to 0.003 eV/Å, and found its force constants by perturbation theory, at 500 eV and Γ. They were interpolated to 4×4×4 wavevectors, with the long-ranged forces of the Born charges. A mode's diffusivity sums its couplings to the others by the heat flux, and we gave that sum's delta function a Gaussian's standard deviation of 1.8 meV, which is four spacings of the lower half of the modes. The modes have Bose–Einstein statistics, and the structure is frozen at every temperature. Anharmonicity, the long free paths of sound waves, any electrons' heat and a film's interfaces are left out.", "known_error": "It usually reads low, and it failed its check on films. For about 55 bulk oxide glasses at room temperature, it gave a median 0.8 of the measured value, and 0.65 to 1.1 for eight in ten. About a quarter of those were measured as diffusivities, which we multiplied by our own heat capacities. For 19 oxide and nitride films the median was 0.8 too, but that range was 0.5 to 1.6, and it predicted the changes between one laboratory's films no better than assuming none. In–Zn and In–Ga–Zn oxides read 0.45 to 0.75, and no oxide of Hf or Zr could be checked. Other temperatures are nearly unchecked, and the cold values can be much lower still, as Si₃N₄'s was at 100 K.", "cautions": ["Some of these results are doubtful; see the notes after them."], "at_300_k_w_per_m_k": 1.3, "along_x_y_and_z_at_300_k_w_per_m_k": [1.27, 1.24, 1.38], "by_temperature_w_per_m_k": {"100 K": 0.447, "150 K": 0.748, "200 K": 0.985, "250 K": 1.16, "300 K": 1.3, "400 K": 1.48, "500 K": 1.59, "600 K": 1.66}, "notes_on_the_results": {"cautions": ["In this cell, halving or doubling the Gaussian changes the value at 100 K by 12%."]}}, "dielectric_response": {"method": "Perturbation theory in r²SCAN+rVV10 by our DFT code, on a shifted 2×2×2 mesh, with the ions' part from the harmonic modes at Γ. One soft mode can dominate that part in a cell.", "known_error": "These weren't themselves checked against measurements. In 356 oxide cells both constants were a median 2% above those of a method in VASP, whose static constant erred by about 25% against measured oxides. That one was 1.6 to 1.8 times too high for five of nine films with much La or Zr, and only 0.4 to 0.6 of the four highest measured constants, those of Nb₂O₅, SrTa₂O₆, LaLuO₃ and a bismuth borate.", "electronic_dielectric_constant": 4.03, "static_dielectric_constant": 8.69, "mean_born_charges_e": {"N": -2.43, "O": -2.09, "Si": 3.24, "Sr": 2.61}}, "run_times": ["r²SCAN+rVV10 relaxation, perturbation theory with a field and Allen–Feldman sums in our DFT code (98 atoms): 294 s on 16 vCPUs (AMD EPYC)."]}